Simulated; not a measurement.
{"material": "amorphous Y₄₉Zr₃₀Hf₂₁ oxide", "nominal_atomic_percent": {"Hf": 7.62, "O": 63.7, "Y": 17.79, "Zr": 10.89}, "how_its_cells_were_made": "The learned potential PET-MAD-S 1.6 cooled 6 melts of about 101 atoms (starting temperature 4100 to 4500 K) at 90 to 98 K/ps, with its pressure corrected to DFT's, to 45% of their starting temperature, and then to 300 K in a few ps. VASP, in r²SCAN+rVV10 without spin, then relaxed each glass's atoms and volume at 0 K. Springs kept the hot anions from pairing. So fast a quench leaves more disorder than a real glass has, and the composition may really crystallise or unmix.", "cell": "Number 4 of 6. One cell's values scatter about the glass's.", "atoms_in_the_cell": {"Hf": 8, "O": 65, "Y": 18, "Zr": 11}, "structure": {"method": "A learned potential's quench, last relaxed in r²SCAN+rVV10 by our DFT code.", "cubic_cell_side_angstrom": 11.026, "positions_angstrom": {"Hf": [[9.27, 2.35, 6.76], [0.89, 4.18, 6.28], [1.77, 7.98, 10.13], [6.77, 10.67, 6.52], [0.98, 0.46, 5.31], [1.29, 1.12, 8.65], [9.7, 8.84, 0.25], [9.71, 0.79, 0.97]], "O": [[9.74, 10.79, 10.22], [3.19, 0.89, 1.57], [7.39, 0.57, 8.29], [5.15, 4.47, 1.58], [9.97, 3.96, 5.64], [5.49, 3.39, 6.97], [0.5, 9.61, 4.91], [3.09, 9.13, 9.11], [6.45, 10.5, 4.47], [8.96, 10.07, 3.49], [8.35, 7.57, 1.33], [8.1, 10.35, 1.06], [1.07, 0.9, 3.25], [8.37, 1.85, 10.88], [1.77, 3.74, 1.99], [0.34, 7.81, 0.81], [1.6, 3.4, 4.53], [5.9, 4.0, 9.66], [10.2, 1.49, 4.97], [8.32, 3.39, 8.19], [2.59, 6.32, 0.11], [10.78, 10.17, 1.47], [8.0, 4.57, 0.49], [8.79, 10.49, 6.12], [7.38, 4.81, 3.21], [10.99, 2.34, 1.0], [1.32, 2.07, 6.73], [6.09, 8.92, 6.98], [7.38, 5.23, 5.89], [7.96, 7.67, 4.51], [9.17, 1.9, 2.63], [6.58, 1.73, 3.07], [5.78, 1.22, 10.77], [5.75, 9.78, 9.81], [0.91, 2.84, 9.7], [1.64, 0.45, 10.6], [2.99, 0.31, 5.28], [3.73, 5.72, 8.97], [4.49, 5.36, 5.18], [10.93, 4.57, 8.06], [2.6, 4.14, 7.44], [5.08, 0.62, 6.82], [9.83, 8.08, 6.87], [2.76, 9.3, 3.23], [10.86, 8.49, 9.52], [5.8, 7.25, 2.96], [10.26, 1.26, 8.07], [5.17, 9.86, 1.86], [1.67, 5.93, 5.81], [3.48, 7.96, 6.11], [10.65, 7.2, 4.07], [1.15, 10.52, 7.38], [5.65, 6.82, 0.1], [10.34, 4.64, 2.83], [2.69, 9.15, 0.61], [4.35, 2.62, 4.26], [3.36, 1.18, 8.58], [8.03, 6.17, 8.82], [3.13, 3.62, 10.56], [8.26, 8.94, 9.59], [5.56, 6.42, 7.48], [0.03, 5.28, 10.57], [1.49, 6.7, 8.52], [7.59, 1.91, 5.72], [2.53, 6.48, 2.94]], "Y": [[3.98, 7.87, 1.87], [6.01, 7.1, 5.36], [1.75, 7.76, 4.59], [6.77, 2.78, 1.12], [6.28, 3.56, 4.76], [3.51, 9.93, 7.16], [9.9, 10.02, 8.11], [10.17, 6.65, 8.41], [3.35, 4.45, 3.41], [4.62, 0.45, 3.42], [4.0, 10.68, 10.71], [7.1, 9.09, 2.65], [3.55, 2.3, 6.28], [9.09, 5.62, 4.37], [0.72, 5.89, 1.63], [5.56, 1.96, 8.68], [9.59, 3.65, 10.09], [6.42, 7.84, 9.08]], "Zr": [[1.97, 2.33, 0.51], [1.7, 10.4, 1.97], [6.86, 4.83, 7.84], [1.72, 4.81, 9.38], [0.06, 2.85, 3.17], [3.49, 6.05, 6.98], [7.05, 5.98, 1.56], [8.28, 0.81, 4.07], [7.4, 10.87, 10.22], [4.55, 5.1, 10.68], [9.63, 8.77, 4.95]]}}, "density": {"method": "The volume that VASP's r²SCAN+rVV10 gave after the learned potential's quench.", "known_error": "It was 4% from the measured density (root mean square) in 45 oxide glasses and dense films.", "g_per_cm3": 6.28}, "thermal_conductivity": {"method": "Calculated by the harmonic theory of Allen and Feldman, in r²SCAN+rVV10 without spin, by our plane-wave PAW DFT code. That relaxed the cell's atoms again at its volume, to 0.003 eV/Å, and found its force constants by perturbation theory, at 500 eV and Γ. They were interpolated to 4×4×4 wavevectors, with the long-ranged forces of the Born charges. A mode's diffusivity sums its couplings to the others by the heat flux, and we gave that sum's delta function a Gaussian's standard deviation of 1 meV, which is four spacings of the lower half of the modes. The modes have Bose–Einstein statistics, and the structure is frozen at every temperature. Anharmonicity, the long free paths of sound waves, any electrons' heat and a film's interfaces are left out.", "known_error": "It usually reads low, and it failed its check on films. For about 55 bulk oxide glasses at room temperature, it gave a median 0.8 of the measured value, and 0.65 to 1.1 for eight in ten. About a quarter of those were measured as diffusivities, which we multiplied by our own heat capacities. For 19 oxide and nitride films the median was 0.8 too, but that range was 0.5 to 1.6, and it predicted the changes between one laboratory's films no better than assuming none. In–Zn and In–Ga–Zn oxides read 0.45 to 0.75, and no oxide of Hf or Zr could be checked. Other temperatures are nearly unchecked, and the cold values can be much lower still, as Si₃N₄'s was at 100 K.", "at_300_k_w_per_m_k": 0.945, "along_x_y_and_z_at_300_k_w_per_m_k": [0.945, 0.961, 0.929], "by_temperature_w_per_m_k": {"100 K": 0.481, "150 K": 0.667, "200 K": 0.796, "250 K": 0.884, "300 K": 0.945, "400 K": 1.02, "500 K": 1.06, "600 K": 1.08}}, "dielectric_response": {"method": "Perturbation theory in r²SCAN+rVV10 by our DFT code, on a shifted 2×2×2 mesh, with the ions' part from the harmonic modes at Γ. One soft mode can dominate that part in a cell.", "known_error": "These weren't themselves checked against measurements. In 356 oxide cells both constants were a median 2% above those of a method in VASP, whose static constant erred by about 25% against measured oxides. That one was 1.6 to 1.8 times too high for five of nine films with much La or Zr, and only 0.4 to 0.6 of the four highest measured constants, those of Nb₂O₅, SrTa₂O₆, LaLuO₃ and a bismuth borate.", "electronic_dielectric_constant": 4.28, "static_dielectric_constant": 25.4, "mean_born_charges_e": {"Hf": 4.87, "O": -2.51, "Y": 3.88, "Zr": 4.96}}, "run_times": ["r²SCAN+rVV10 relaxation, perturbation theory with a field and Allen–Feldman sums in our DFT code (102 atoms): 691 s on 16 vCPUs (AMD EPYC)."]}